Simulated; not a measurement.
{"formula": "CuCrO3", "space_group": "C2/m", "property": "band gap", "method": {"name": "HSE06, without phonons or spin–orbit coupling", "program": "dft", "known_error": "In our tests on 44 magnetic insulators of 3d metals, HSE06 missed the measured gap, mostly an edge of absorption, by 0.7 eV on average, and was usually too wide."}, "notes": ["The least direct gap is taken within one spin.", "HSE06's band edges were sought on its k-mesh, at points where the ground state's bands lie at or near their edges, and where its own levels pointed to a narrower gap. So a place that symmetry doesn't fix is usually taken from those bands, and is only rough.", "HSE06 can hold up moments and open a false gap in a compound that is really a metal, as many with one d electron or a mixed valence are.", "Coordinates of k are in the reciprocal axes of the conventional cell.", "The remaining notes are on the crystal's structure and ground state.", "r²SCAN binds monovalent Cu in oxides too weakly against divalent Cu and the metal, by about 0.1 eV for each Cu atom in our test against measurement. So it makes Cu₂O unstable against CuO and Cu, though the real one is stable.", "r²SCAN+U can choose the wrong magnetic order, or give one to a crystal that really has none."], "caution": "The crystal's structure or ground state is in some doubt; see the notes after the results.", "structure": {"cell": {"a": 10.704, "b": 2.932, "c": 6.558, "beta": 107.02}, "sites": [["Cu", "4i", 0.1466, 0, 0.3391], ["Cr", "4i", 0.3538, 0, 0.1772], ["O", "4i", 0.0346, 0, 0.8009], ["O", "4i", 0.2893, 0, 0.8689], ["O", "4i", 0.3435, 0, 0.457]], "relaxed_in": "r²SCAN+U (U = 1 eV on Cr)", "starting_structure": "a calculated one from the Alexandria database"}, "values": {"band_gap_eV": 0.14, "gap_type": "indirect", "valence_top_at": "near k = (0.8, 0, 0.25)", "conduction_bottom_at": "near k = (0.84, 0.44, −0.5)", "least_direct_gap_eV": 0.68, "least_direct_gap_at": "near k = (1.02, 0, −0.39)", "sizes_of_the_largest_moments_within_atomic_spheres_μB": {"Cr": 1.77, "Cu": 0.76, "O": 0.19}}, "ground_state": {"method": "r²SCAN+U", "program": "dft", "energy_above_hull_meV_per_atom": 72, "band_gap_eV": 0.0, "magnetic_order": "ferrimagnetic"}, "notes_on_the_results": {"notes": ["Both edges belong to the majority spin.", "The remaining notes are on the crystal's structure and ground state.", "The crystal's relaxation moved far from the starting structure.", "The crystal's relaxation began in space group P-1 with 10 atoms in the primitive cell, and ended within 0.03 Å of the higher symmetry of space group C2/m.", "Another structure of this formula, one from Alexandria in space group R-3, lies 55 meV per atom below the crystal.", "The crystal comes out as a metal with its U, which suits insulators: a U favours moments, and an order of charges or orbitals that would open a gap can be missed."]}, "run_times": {"this_property": ["HSE06 single point with band energies, 5 runs (10 atoms, 180 k-points, spin-polarised): from 73 s (bands at 14 k-points) to 4.2 min (bands at 15 k-points) on 16 vCPUs, summing to 12 min.", "PBEsol+U single point, 4 runs (10 atoms, 30 k-points, spin-polarised): 8 to 14 s each on 4 vCPUs (Intel Xeon), summing to 43 s.", "PBEsol+U search for the lowest filling of the orbitals (10 atoms, 30 k-points, spin-polarised, light settings): 20 s on 4 vCPUs (Intel Xeon).", "Together these used 3.4 vCPU-hours."]}}